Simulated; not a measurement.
{"formula": "Ca6Se5S", "space_group": "C2/m", "property": "large polarons", "method": {"name": "r²SCAN+rVV10, by Fröhlich's model and Feynman's solution of it, from the band masses, the Born charges and the vibrations at Γ, with the response to a field in r²SCAN", "program": "dft", "known_error": "In our tests on six simple semiconductors and halides, the electrons' coupling lay within 20% of the value that follows from measurements in five (listed by Devreese, arXiv:cond-mat/0004497) and was half of it in CuCl (whose measured phonon we took from memory), and holes, edges of d or f bands and compounds of Pb, Bi or Po weren't tested."}, "notes": ["Spin–orbit coupling is left out. Where an edge is made of the levels of Se, other than s levels, it can change that carrier's mass severalfold, and the other values change with the mass.", "Masses are in electron masses, at the polar phonons' energy from each band edge, and α is the Fröhlich coupling. The model leaves out short-range forces, which can trap a carrier whatever its α.", "Here k is in the reciprocal vectors of the cell that is given.", "The remaining notes are on the crystal's structure and ground state.", "The gap in r²SCAN+rVV10 is typically 20 to 30% too narrow, by our tests."], "caution": "Some of these results are doubtful; see the notes after them.", "structure": {"cell": {"a": 7.19, "b": 12.452, "c": 7.188, "beta": 109.48}, "sites": [["Ca", "4i", 0.2551, 0, 0.7468], ["Ca", "8j", 0.246, 0.3364, 0.7471], ["Se", "2a", 0, 0, 0], ["Se", "4g", 0, 0.3324, 0], ["Se", "4h", 0, 0.1667, 0.5], ["S", "2d", 0, 0.5, 0.5]], "relaxed_in": "r²SCAN+rVV10", "starting_structure": "a calculated one from the Alexandria database"}, "values": {"electron_frohlich_coupling": null, "electron_polaron_binding_meV": null, "electron_polaron_mass_m_e": null, "hole_frohlich_coupling": 1.67, "hole_polaron_binding_meV": 60, "hole_polaron_mass_m_e": 1.0, "mean_longitudinal_polar_phonon_meV": 35}, "ground_state": {"method": "r²SCAN+rVV10", "program": "dft", "energy_above_hull_meV_per_atom": 5, "magnetic_order": "none"}, "notes_on_the_results": {"notes": ["ε∞ is 5.03 and ε₀ is 10.8, and 1/ε∞ − 1/ε₀, as a mean over directions, is 0.106. The longitudinal polar modes that screen most lie at about 36 meV.", "Electrons, at the zone-boundary point k = (0.5, 0.5, −0.5): the conductivity mass is 0.40, and α uses ⟨√m⟩² = 0.44. Summed over the polar modes, α is 1.39, and with a mean phonon of 35 meV the length √(ħ/2mω) is 15.7 Å. The polaron is bound by 49.6 meV, and its mass is 0.53. With the band's anisotropy, the coupling is taken to add to the polaron's mass as α = 1.59 would in a round band. By direction and band, the masses run from about 0.29 to 1.3 or more, so one mass stands for them only roughly. None of these numbers for the electrons counts as a value, since in r²SCAN+rVV10 another valley at the zone-boundary point k = (0, 1, 0), or a flat stretch of the band, lies within 0.05 eV of their edge, and the model leaves that out.", "Holes, at Γ: the conductivity mass is 0.73, and α uses ⟨√m⟩² = 0.63, over 3 bands. Summed over the polar modes, α is 1.67, and with a mean phonon of 35 meV the length √(ħ/2mω) is 13.2 Å. The polaron is bound by 59.5 meV, and its mass is 1.0. The bands' mixing, which is left out, would make the polaron heavier. By direction and band, the masses run from about 0.22 to 1.0 or more, so one mass stands for them only roughly."]}, "run_times": {"this_property": ["r²SCAN+rVV10 finite-difference Γ-point phonons with their ground state (12 atoms, 36 k-points): 55 s on 16 vCPUs (AMD EPYC).", "r²SCAN DFPT permittivity and Born charges with their ground state (12 atoms, 36 k-points, further k-points of its own for the field's response): 36 s on 16 vCPUs (AMD EPYC).", "r²SCAN+rVV10 single point with band energies, 2 runs (12 atoms, 36 k-points): 20 s (bands at 105 k-points) and 24 s (bands at 189 k-points) on 16 vCPUs (AMD EPYC).", "r²SCAN+rVV10 single point with band energies, 2 runs (12 atoms, 36 k-points, bands at 5 k-points): 14 s each on 4 vCPUs (AMD EPYC).", "Together these used 38 vCPU-minutes."]}}